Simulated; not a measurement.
{"material": "amorphous Zr₇₀Cu₃₀", "nominal_atomic_percent": {"Cu": 30.0, "Zr": 70.0}, "how_its_cells_were_made": "The learned potential PET-MAD-S 1.6 cooled 6 melts of about 100 atoms (starting temperature 1800 to 2000 K) at 14 to 16 K/ps, with its pressure corrected to DFT's, to 45% of their starting temperature, and then to 300 K in a few ps. VASP, in r²SCAN at one k-point, without spin, then relaxed each glass's atoms and volume at 0 K. So fast a quench leaves more disorder than a real glass has, and the composition may really crystallise or unmix.", "cell": "Number 6 of 6. One cell's values scatter about the glass's.", "atoms_in_the_cell": {"Cu": 30, "Zr": 70}, "structure": {"method": "A learned potential's quench, relaxed in r²SCAN by VASP.", "cubic_cell_side_angstrom": 12.538, "positions_angstrom": {"Cu": [[0.63, 7.9, 5.15], [1.14, 10.25, 5.89], [11.04, 11.55, 9.11], [10.46, 11.26, 5.75], [6.69, 4.98, 12.07], [9.22, 12.36, 7.6], [2.34, 1.8, 9.83], [0.12, 9.27, 2.38], [8.5, 6.32, 3.76], [6.3, 4.88, 3.93], [11.3, 9.22, 4.38], [7.51, 3.96, 1.96], [1.03, 5.38, 11.15], [2.19, 4.04, 2.11], [3.65, 7.21, 7.92], [12.2, 3.91, 5.95], [4.8, 8.92, 9.42], [0.92, 1.87, 4.94], [1.78, 6.17, 0.97], [4.46, 8.44, 2.58], [5.61, 0.75, 5.91], [1.36, 8.5, 7.74], [8.54, 11.36, 9.71], [6.0, 7.33, 4.38], [6.46, 0.94, 12.16], [12.5, 4.66, 0.76], [8.79, 9.94, 7.61], [9.95, 0.97, 4.56], [11.76, 0.31, 1.56], [1.99, 7.62, 2.97]], "Zr": [[12.44, 11.98, 4.02], [5.08, 2.92, 10.69], [6.91, 2.36, 4.03], [3.07, 4.54, 9.32], [7.13, 1.18, 9.38], [7.89, 11.92, 5.03], [6.89, 6.58, 1.67], [9.66, 10.95, 2.84], [11.39, 10.42, 0.41], [1.01, 12.1, 7.98], [11.43, 9.27, 7.25], [1.55, 11.53, 0.82], [10.72, 4.76, 10.94], [3.77, 0.71, 12.09], [3.28, 7.87, 5.29], [8.32, 2.92, 11.97], [8.09, 9.9, 0.08], [5.66, 6.2, 9.66], [4.24, 5.27, 6.11], [0.51, 9.62, 10.22], [9.04, 7.15, 8.19], [9.34, 1.73, 2.13], [2.36, 8.71, 0.53], [8.3, 2.23, 6.71], [4.03, 0.41, 8.62], [0.17, 3.29, 9.22], [6.09, 8.18, 6.96], [10.16, 1.69, 9.6], [2.63, 7.4, 10.3], [3.43, 10.08, 7.52], [9.35, 0.03, 11.95], [5.04, 2.9, 1.43], [10.24, 4.32, 7.81], [0.32, 0.31, 10.84], [5.19, 10.31, 4.95], [7.66, 4.18, 9.15], [11.98, 6.82, 9.29], [3.87, 2.88, 4.45], [4.06, 5.43, 12.25], [8.63, 6.83, 11.52], [11.42, 1.41, 6.72], [2.15, 2.72, 7.08], [12.17, 6.48, 2.9], [7.62, 5.4, 6.24], [5.35, 2.94, 7.47], [1.95, 3.07, 12.14], [10.84, 6.43, 5.72], [2.93, 0.06, 5.63], [9.86, 5.0, 1.34], [4.56, 10.81, 1.05], [12.1, 3.03, 3.01], [4.08, 5.82, 2.82], [2.04, 1.38, 2.43], [1.64, 5.08, 4.53], [7.37, 8.88, 9.76], [11.39, 2.3, 12.49], [9.75, 8.1, 2.02], [4.69, 0.3, 3.23], [1.21, 5.89, 7.25], [7.0, 9.43, 2.81], [7.18, 12.43, 1.9], [10.25, 9.22, 10.4], [9.59, 3.89, 4.4], [2.51, 10.32, 3.47], [11.97, 7.36, 12.4], [6.39, 11.29, 7.61], [5.35, 8.32, 12.12], [8.73, 8.7, 5.22], [5.83, 11.27, 10.69], [2.89, 10.88, 10.65]]}}, "density": {"method": "The volume that VASP's r²SCAN gave after the learned potential's quench.", "known_error": "Against 31 measured amorphous metals it was 3% high on average, and its root-mean-square error in a change was 9%.", "g_per_cm3": 6.99}, "resistivity": {"method": "Calculated by the Kubo–Greenwood formula, in r²SCAN without spin, by our plane-wave PAW DFT code, at 500 eV on a shifted 3×3×3 mesh. The formula's delta function is broadened to a half-width of 0.1 eV at 1/e of its height. The conductivity is averaged over the axes. The structure is VASP's relaxed one, with no thermal motion, so the temperature enters only by the Fermi function. Spin–orbit coupling, localisation beyond the cell, and a real sample's impurities, voids and surfaces are left out.", "known_error": "It narrowly missed our bar on 93 measured amorphous metals with under 40% of Mn, Fe and Co. It was about 10% low on average, and the root-mean-square error of the logarithm was 26% (32% among films), against 53% for one constant. By a split made afterwards, the 71 that are based on transition metals give 21% against 28%, with 83% of clearly different pairs in the right order, where our bar is 85%. All ten that measure over 300 µΩ cm came out at 0.4 to 0.7 of that. Only one of the 93 held nitrogen, and none was a boride or phosphide of an early transition metal.", "at_300_k_microohm_cm": 158.0, "at_other_broadenings_microohm_cm": {"0.05 eV": 163.0, "0.2 eV": 154.0, "0.4 eV": 145.0}, "notes_on_the_results": {"cautions": ["Among the checked alloys that were calculated at 100 to 200 µΩ cm, one constant did as well as this method (22%), so a small difference from another such alloy may not be real."]}}, "density_of_states": {"method": "Our sums over the same levels, in r²SCAN without spin, by our plane-wave PAW DFT code, each broadened by exp(−x²/s²) with s = 0.15 eV, and counting both spins.", "known_error": "It wasn't checked against measurements. A measured Sommerfeld coefficient is larger than the bare one, by the electrons' coupling to vibrations and spins.", "at_the_fermi_level_per_ev_and_atom": 0.99}, "run_times": ["r²SCAN ground state and Kubo–Greenwood sums in our DFT code (100 atoms): 437 s on 16 vCPUs (AMD EPYC)."]}